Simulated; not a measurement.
{"formula": "Sc6Zn2Al", "space_group": "Immm", "property": "relaxed structure and formation energy", "method": {"name": "r²SCAN", "program": "dft", "known_error": "On alloys and other crystals with few anions or none in our tests, it missed measured formation enthalpies by 0.05 eV per atom and volumes by 1.5% on average. Its competing phases and elements may have used any of our builds. Put on one zero, their energies agreed within 0.13 meV per atom in nine of ten, but about one magnetic run in fifty ended in another state."}, "notes": ["A learned potential took the relaxation's first steps, and DFT finished it. No distortion of lower symmetry was looked for, except any that an order of spins or orbitals brings, so the crystal may be unstable against one.", "The hull is built from a list of measured and predicted phases of these elements, in the same method. Most of those were relaxed by a learned potential and then loosely by DFT, which in a few left the potential's cell as it was.", "In our tests the cohesive energies of 22 transition metals missed by 0.4 eV per atom on average, and a compound carries its elements' errors in proportion.", "The states at the Fermi level are averaged over about 0.1 eV.", "A label such as Sc1 counts that element's sites, in the structure's order.", "The formation energy is relative to hcp Sc (ferromagnetic in r²SCAN, unlike the real metal; the moments lower that metal by about 40 meV per Sc atom), hcp Zn and fcc Al.", "Our list of phases has no other structure of this formula, so none was compared."], "values": {"formation_energy_eV_per_atom": -0.264, "energy_above_hull_meV_per_atom": 58, "cohesive_energy_eV_per_atom": 3.68, "band_gap_eV": 0.0, "states_at_fermi_level_per_eV_per_atom": 0.89, "unenhanced_sommerfeld_coefficient_mJ_per_K2_per_mol_of_atoms": 2.09, "density_g_per_cm3": 3.69, "volume_Å3_per_atom": 21.37, "magnetic_order": "none", "dimensions_of_bonding": 3, "is_polar": false, "nearest_neighbours_Å": {"Zn–Zn": 2.42, "Sc–Zn": 2.68, "Sc–Al": 2.91}, "neighbours": {"Sc1": "3 Zn (1 at 2.68 and 2 at 2.91 Å), 1 Al at 3.09 Å and 9 Sc (2 at 3.22, 2 at 3.35 and 5 at 3.40 Å)", "Sc2": "2 Zn at 2.69 and 2.93 Å, 2 Al at 2.91 and 3.00 Å and 9 Sc at 3.22 to 3.60 Å", "Sc3": "3 Zn (2 at 2.92 and 1 at 2.95 Å), 2 Al at 2.97 and 3.54 Å and 9 Sc at 3.26 to 3.40 Å", "Zn1": "1 Zn at 2.52 Å, 8 Sc (2 at 2.69, 4 at 2.91 and 2 at 2.95 Å) and 1 Al at 3.22 Å", "Zn2": "1 Zn at 2.42 Å and 8 Sc (2 at 2.68, 4 at 2.92 and 2 at 2.93 Å)", "Al1": "8 Sc (4 at 2.91 and 4 at 2.97 Å) and 2 Zn at 3.22 Å", "Al2": "12 Sc (4 at 3.00, 4 at 3.09 and 4 at 3.54 Å) [distorted icosahedron]"}, "lowest_mixture_of_other_formulas": [{"formula": "Sc2Zn", "space_group": "Pnma", "share_of_atoms": 0.667, "formation_energy_eV_per_atom": -0.295, "structure_is_from": "OQMD"}, {"formula": "Sc2Al", "space_group": "P6_3/mmc", "share_of_atoms": 0.333, "formation_energy_eV_per_atom": -0.376, "structure_is_from": "the Materials Project"}], "energy_above_that_mixture_meV_per_atom": 58}, "structure": {"cell": {"a": 8.959, "b": 9.167, "c": 9.369}, "sites": [["Sc", "8l", 0, 0.2188, 0.1814], ["Sc", "8m", 0.2989, 0, 0.2438], ["Sc", "8n", 0.3183, 0.2711, 0], ["Zn", "4e", 0.1404, 0, 0], ["Zn", "4i", 0, 0, 0.3709], ["Al", "2b", 0, 0.5, 0.5], ["Al", "2d", 0.5, 0, 0.5]], "relaxed_in": "r²SCAN", "before_relaxation": {"source": "a calculated one from the Alexandria database", "space_group": "Immm", "cell": {"a": 8.984, "b": 9.243, "c": 9.294}, "sites": [["Sc", "8l", 0, 0.2241, 0.1801], ["Sc", "8m", 0.2987, 0, 0.2469], ["Sc", "8n", 0.3185, 0.2681, 0], ["Zn", "4e", 0.14, 0, 0], ["Zn", "4i", 0, 0, 0.3688], ["Al", "2b", 0, 0.5, 0.5], ["Al", "2d", 0.5, 0, 0.5]]}}, "notes_on_the_results": {"notes": ["No lower state came from starting with parallel or opposed spins."]}, "run_times": {"relaxation_and_ground_state": ["The learned potential PET-MAD, first guess at the structure, which DFT may not use (18 atoms): 15 s on 4 vCPUs (AMD EPYC).", "r²SCAN single point, 2 runs (18 atoms): 31 s (108 k-points, light settings) and 63 s (3×3×3 k-mesh, spin-polarised) on 4 vCPUs (Intel Xeon).", "r²SCAN single point, 14 runs (18 atoms): from 9 s to 37 s (both of those: 108 k-points, spin-polarised, light settings) on 16 vCPUs, summing to 5.4 min.", "r²SCAN relaxation (18 atoms, 96 k-points, 6 steps): 18 s on 16 vCPUs (AMD EPYC).", "r²SCAN single point with band energies (18 atoms, 108 k-points, bands at 107 k-points): 20 s on 16 vCPUs (Intel Xeon).", "Together these used 1.7 vCPU-hours."]}}